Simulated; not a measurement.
{"formula": "SrCaTeSe", "space_group": "R3m", "property": "point defect", "of": {"defect": "Li on Sr's site"}, "method": {"name": "r²SCAN+rVV10 supercell at one k-point, searched from several starting structures in PBEsol, corrected for its size, and set against HSE06's band edges", "program": "VASP 6.6.1, with our DFT code for the band edges and the permittivity, and pydefect 0.10.1 for the correction", "known_error": "Twenty-four acceptors' levels were 0.26 eV from measured ones on average, and mostly too deep, and localised holes were up to 0.8 eV too deep; formation energies were 0.5 eV off for Schottky and Frenkel pairs, nearly all in halides, and a like calculation of neutral oxygen vacancies was 0.8 eV off."}, "notes": ["Charges from +1 to −1 were calculated, in a supercell of 48 atoms whose images lie 11.8 Å apart. There, at one mean-value k-point, away from Γ, VASP relaxed ten defect structures with PBEsol, and then, with r²SCAN+rVV10, the best at each charge that the defect held. A relaxation stops, often at its first step in the second functional, once it is predicted to gain under 4 meV more in the first or 8 meV in the second, and that gain is counted. One that runs out of steps may have up to 50 meV left. The size correction (after Kumagai and Oba) uses a static permittivity of 10.8 to 10.9 by axis.", "The remaining notes are on the crystal's structure and ground state.", "The gap in r²SCAN+rVV10 is typically 20 to 30% too narrow, by our tests.", "With spin–orbit coupling a gap in r²SCAN+rVV10 is usually too narrow, so it needn't be nearer the real one than the gap without."], "caution": "Some of these results are doubtful; see the notes after them.", "structure": {"cell": {"a": 4.442, "c": 21.86}, "sites": [["Sr", "3a", 0, 0, 0], ["Ca", "3a", 0, 0, 0.4895], ["Te", "3a", 0, 0, 0.2401], ["Se", "3a", 0, 0, 0.7486]], "relaxed_in": "r²SCAN+rVV10", "starting_structure": "a calculated one from the Alexandria database"}, "values": {"host_band_gap_eV": 2.41, "stable_charges": [0, -1], "further_charges_may_be_stable": true, "transition_levels": [{"charges": "0/-1", "above_valence_band_eV": 0.38, "below_conduction_band_eV": 2.04}], "formation_energy_with_fermi_level_at_valence_band_top_eV": {"0": 1.02, "-1": 1.4}, "formation_energy_with_fermi_level_in_mid_gap_eV": 0.19, "growth_for_these_energies": {"favours_the_defect": "most", "chemical_potentials_from_elements_at_0_K_eV": {"Li": -1.77, "Sr": -4.08}, "in_equilibrium_with": ["the phases into which the crystal would decompose, in its place", "elemental Te", "solid SrTe from the Materials Project", "solid Li₂Te from the Materials Project"]}, "unpaired_electrons": {"0": 1, "-1": 0}, "capture_of_a_carrier": {"charge_before": 0, "captures": "electron", "zero_phonon_line_eV": 2.04, "relaxation_energy_eV": 0.37, "mean_phonon_energy_meV": 20, "huang_rhys_factor": 18.8, "classical_barrier_to_nonradiative_capture_eV": 1.87, "emission_peak_if_radiative_eV": 1.67, "emission_width_at_300_K_eV": 0.33}}, "ground_state": {"method": "r²SCAN+rVV10", "program": "our DFT code", "energy_above_hull_meV_per_atom": 42, "magnetic_order": "none"}, "notes_on_the_results": {"notes": ["Aligned by the mean electrostatic potential, HSE06's valence-band top lies 0.25 eV below r²SCAN+rVV10's, and its conduction-band bottom 0.17 eV above r²SCAN+rVV10's, whose gap is 1.98 eV with the supercell's settings. These values leave out spin–orbit coupling, which narrows the ground state's gap by 0.24 eV. Unless it is said below, a deep level stays put while those edges move, so its depth changes by that edge's shift.", "At the level (0/−1) the hole is localised on a pair of Te that were 4.36 Å apart, though it is at the point of spreading. Its energy is taken from the orbital that it empties, in the distorted cell with that orbital filled, since r²SCAN would spread it out, and moves with the valence-band top from r²SCAN to HSE06. It isn't known whether the defect can turn positive, since no starting structure put a second hole into the first one's distortion.", "At a charge of −1, it has 3 Te at 2.87 Å, where Sr had 3 Se at 3.13 Å and 3 Te at 3.28 Å (of which 3 Se are now 3.60 Å away), and lies 0.7 Å off the site. At a charge of 0 the defect has the localised hole. It is shared by two Te, which close from 4.36 to 3.87 Å and hold 39% and 32% of its orbital.", "These energies put the crystal 42 meV per atom above its competing phases of other formulas, so it is taken as level with them, which narrows the chemical potentials' range or fixes them.", "At a charge of 0 the defect can capture an electron from the conduction-band bottom, which frees 2.04 eV. The atoms then move, and give 0.37 eV to phonons, so the emission peaks at 1.67 eV. Of that relaxation, 0.16 eV is the correction for the cell's size, mostly for the ions' polarisation beyond it. The motion and its forces are only those within the cell. By the forces that set off that motion, the phonons' mean energy is 20 meV, and so the Huang–Rhys factor is 19. That makes the band 0.20 eV wide at half its height in the cold, and 0.33 eV at 300 K. The two states' parabolas cross 1.9 eV up, which is the classical barrier to capture without light. Any error in HSE06's gap passes into these energies. For the capture's relaxation, the trapped hole's structure was relaxed again, with a looser limit on the hole's spread, until its atoms came to rest. It then has 60% of its orbital on its two leading atoms, and is bound 0.01 eV more deeply. Its level and structure as given here, and the energy that is freed, are from before that last step. Stiff modes rule the phonons' mean energy, so the Huang–Rhys factor is a lower bound. In our tests in GaN, this method's emission peaks were 0.15 to 0.9 eV too low.", "With the Fermi level less than 1.02 eV below the conduction-band bottom its energy is below zero, so it would form until it had pushed the Fermi level back.", "Only the nearest neighbours are listed, so longer bonds may be left out. HSE06 often makes so wide a gap too narrow, by a few tenths of an eV or, in the widest, by over 2 eV, so levels may lie further from one edge or both than is given, and one just inside the true gap may be missed. The edges' error also passes into the formation energies of charged states, and of those with a shallow or localised carrier."]}, "run_times": {"this_property": ["Our DFT code, r²SCAN single point, 2 runs (4 atoms): 6 s (108 k-points) and 10 s (338 k-points) on 4 vCPUs (AMD EPYC).", "Our DFT code, r²SCAN single point with band energies, 2 runs (4 atoms, 108 k-points): 8 s (bands at 8 k-points) and 13 s (bands at 69 k-points) on 4 vCPUs (AMD EPYC).", "Our DFT code, HSE06 single point (4 atoms, 108 k-points): 14 s on 16 vCPUs (AMD EPYC).", "Our DFT code, r²SCAN single point with band energies (4 atoms, 196 k-points, bands at 4 k-points): 7 s on 4 vCPUs (AMD EPYC).", "Our DFT code, r²SCAN DFPT Γ-point phonons, permittivity and Born charges with their ground state (4 atoms, 108 k-points, further k-points of its own for the field's response): 47 s on 4 vCPUs (AMD EPYC).", "pydefect, finite-size charge corrections, 17 runs: 1 to 4 s each on 4 vCPUs (AMD EPYC), summing to 35 s.", "Its runs, timed or not, include those on the perfect crystal, and any on an element, but not those behind its hull of competing phases."]}}